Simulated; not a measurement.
{"fragment": "Co(Me-amd)2", "formula": "CoC8H18N4", "covered_by": "Cl*, 12 in the cell, or 8.1 a nm²", "abbreviations": {"Me-amd": "N,N'-dimethylacetamidinate, C4H9N2"}, "face": "CoSi₂(111)", "about": "Part of a network of reactions for the thermal atomic layer deposition of CoSi2 on itself. The slab was cut from the crystal at rev-vdW-DF2's lattice (a = 5.349 Å), and is 10.7 Å thick, with its lowest 50% of atoms held and Si outermost. In rev-vdW-DF2 it had the lowest surface energy of 18 endings of 9 low-index faces that aren't polar, each in its smallest cell, at chemical potentials midway between those of the film's equilibria with its two neighbouring solids. In rev-vdW-DF2's tests of this slab with Cl, CO and an adatom, a finer k-mesh than the energies' moved an energy of adsorption by up to 0.02 eV (1.6%), a wider cell (where the site was the same) by 0.01 eV (1.2%), and more held layers by 0.09 eV (7.5%), where the percentages are of those energies' mean size.", "method": "Plane-wave PAW DFT in our DFT code. rev-vdW-DF2 made the structures and vibrations, from starts that learned potentials proposed, and r²SCAN+rVV10, optB88-vdW and RPBE are single points on those structures. optB88-vdW is close kin to rev-vdW-DF2, so their agreement shows little. RPBE has no dispersion, so it binds large fragments too weakly, to the slab and to each other. A star marks what is adsorbed. Energies are electronic, with no zero-point energy unless they say so. PET-MAD ran with D3 dispersion. The slab is Co48Si96, with its lowest 72 atoms held, in a cell of 1.49 nm² by 30 Å, with a dipole correction. Its k-mesh is 2×2 shifted for structures and 3×3 shifted for energies, which are extrapolated from a Gaussian smearing of 0.2 eV. Each energy had a search for lower electronic states. rev-vdW-DF2's also tested for a magnet, and the other methods have spin only where it found one. In a bond or a structure the slab's atoms are marked (s) and the layer's (l), and z is from the slab's highest atom under the layer alone. Atoms count as bonded within 1.22 times the sum of their covalent radii plus 0.1 Å, and hollows of different stacking aren't told apart. Wavenumbers are with the slab held still, so by the reduced mass the stretch of a bond to one of its atoms is too low, by up to about half where that atom is much the lighter. The layer is held still too, so the stretch of a heavy atom's bond to one of its light atoms can be several times too low. The layer's copies are spectators, and whatever the equation names is added to them. Every structure has that same count, which stay whole on the slab but are arranged anew, and its energy is taken against the layer alone, as its own search arranged it, which needn't be the lowest way. What is added can squeeze the spectators into the rest of a small cell, which can cost more than on a wide face at this coverage. Only a metal atom that is added, bare or in a complex, may bond to spectators, and not if one of its ligands is their like. Any other bond to one counts as another species, and so as another step. Whether such a layer would form, or last at a process's temperature, isn't tested here.", "the_layer_alone_in_rev-vdW-DF2": {"copies_by_their_bonds": {"Cl to 1 Si": 12}, "it_rebuilds_the_face": "It moves atoms of the slab by up to about 0.9 Å."}, "known_errors": ["Against 9 binding energies of H, O and small molecules on Ru, Rh and Ir, derived from measurements, the mean absolute error was 0.33 eV (29% of the mean size) in rev-vdW-DF2, 0.49 (43%) in r²SCAN+rVV10, 0.33 (29%) in optB88-vdW and 0.29 (25%) in RPBE. In rev-vdW-DF2, all of them were too strong. RPBE's error is mostly that of NH₃ and two alkanes, which it binds too weakly or not at all. In rev-vdW-DF2, 7 differences between them of over 0.2 eV (0.61 on average) were 25% off, and 100% had the right sign. So rev-vdW-DF2 missed our pass mark (0.2 eV and 25%, with differences under 50% off and 85% right in sign). Trends between faces are barely tested. No measured case had a halogen, a precursor or a large ligand, or was on Mo or a compound.", "In all 26 whole reactions that were checked against tabulated enthalpies (of metal halides, carbonyls and RuO₄), all four methods put the way from the gaseous precursor to the film too far uphill, by a mean 1.6 to 1.9 eV a molecule (47% to 57% of the mean size). Their spread doesn't show this error, and how it's shared among the steps is unknown.", "That check is of clean faces. Among spectators only two values were checked, water's binding among O on Ru and CO's barrier to burning among O on Rh (with 0.44 of a layer, against the measured 0.5), and the mean absolute error was 0.18 eV (20% of the mean size) in rev-vdW-DF2, 0.33 (37%) in r²SCAN+rVV10, 0.18 (21%) in optB88-vdW and 0.27 (30%) in RPBE. These are too few for a pass.", "A lower arrangement may exist. A fragment that is no step's reactant has seldom had such a start.", "Of 161 random states and tops on covered faces, a search twice as long from another seed found one lower by over 0.1 eV for 29 (18%), by 1.12 eV at most, and only a higher one for 25. It found one for 1 of the 2 that had none.", "In 14 random cases with no spin in the narrower cells, VASP's r²SCAN+rVV10 gave the saddles' heights over their two ends within 0.008 eV of this program's on average (1.0% of their mean size), and 0.04 eV at worst."], "search": "The learned potential PET-MAD relaxed 112 starts, and then 144 changes to the lowest. The starts brought the free molecule down onto the layer or into a hole in it, or took its poses from the clean face, so a lower form may lie behind a barrier. Some were set aside, as a spectator rose out of contact with the slab (5 starts); one of the slab's atoms left its site (4 starts); two spectators came within bonding distance (1 start). Another learned potential relaxed the lowest again. DFT relaxed 3 of the proposed structures.", "reaction": "Co(Me-amd)2(g) → Co(Me-amd)2*", "its_energy_eV": {"covered": {"rev-vdW-DF2": -1.76, "r²SCAN+rVV10": -2.07, "optB88-vdW": -2.05, "RPBE": -0.51, "range": "1.56 eV, 98% of their mean size (0.31 eV without RPBE)", "signs": "agree"}, "clean": {"rev-vdW-DF2": -4.1, "r²SCAN+rVV10": -4.21, "optB88-vdW": -4.09, "RPBE": -1.79}}, "rise_from_the_clean_face_eV": {"rev-vdW-DF2": 2.34, "r²SCAN+rVV10": 2.14, "optB88-vdW": 2.04, "RPBE": 1.27, "range": "1.07 eV, 55% of their mean size (0.30 eV without RPBE)", "signs": "agree"}, "in_rev-vdW-DF2": {"bonded": "it lies clear of the slab", "bonded_on_the_clean_face": "Co to 2 Co and 4 Si; N to 1 Si (×2)", "bonds_to_the_slab_Å": "none, and the nearest contact is 4.43 Å", "own_bonds_Å": {"Co1–N6": 1.88, "C2–N6": 1.44, "Co1–C7": 2.33, "N6–C7": 1.34, "C7–C8": 1.49, "Co1–N12": 1.88, "C7–N12": 1.34, "N12–C13": 1.45, "Co1–N21": 1.88, "C17–N21": 1.44, "Co1–C22": 2.33, "N21–C22": 1.34, "C22–C23": 1.49, "Co1–N27": 1.89, "C22–N27": 1.34, "N27–C28": 1.44}, "bader_charge_e": 0.66, "bader_charges_e": {"Co1": 1.08, "C2": 0.36, "N6": -1.11, "C7": 1.0, "C8": 0.0, "N12": -1.11, "C13": 0.36, "C17": 0.36, "N21": -1.11, "C22": 1.0, "C23": 0.01, "N27": -1.12, "C28": 0.37}, "work_function_eV": {"the_layer_alone": 5.96, "with_it": 4.57}, "moment_of_the_cell_μB": 1.69, "wavenumbers_cm-1": "26 32 41 42 55 80 87 92 93 100 103 106 110 112 117 124 149 158 207 216 221 228 234 283 302 326 356 360 503 524 531 556 566 569 578 792 799 891 908 1001 1003 1051 1057 1070 1073 1076 1088 1114 1120 1137 1140 1207 1215 1344 1345 1366 1371 1389 1395 1409 1410 1415 1421 1422 1427 1432 1434 1438 1442 1446 1449 1470 1473 1505 1515 2915 2917 2917 2924 2951 2955 2965 2968 2972 2976 3000 3006 3010 3013 3018 3025 3052 3058", "to_the_nearest_spectators_Å": ["H24–Cl(l) 2.78", "H24–Cl(l) 2.82", "H10–Cl(l) 2.85"], "structure_Å": "Co1 0.00 0.00 5.50; C2 2.94 -1.04 5.30; H3 2.98 -1.36 4.24; H4 3.92 -0.61 5.56; H5 2.78 -1.93 5.92; N6 1.88 -0.09 5.53; C7 1.96 1.23 5.30; C8 3.20 1.97 4.93; H9 3.98 1.82 5.69; H10 3.59 1.60 3.97; H11 3.01 3.05 4.83; N12 0.73 1.73 5.46; C13 0.34 3.10 5.17; H14 0.98 3.82 5.71; H15 -0.70 3.25 5.50; H16 0.38 3.33 4.09; C17 -0.33 -3.10 5.29; H18 -0.19 -3.32 4.22; H19 -1.07 -3.80 5.69; H20 0.62 -3.28 5.80; N21 -0.73 -1.73 5.52; C22 -1.96 -1.24 5.30; C23 -3.17 -2.05 4.95; H24 -3.14 -2.33 3.89; H25 -3.18 -2.98 5.54; H26 -4.10 -1.50 5.13; N27 -1.88 0.09 5.43; C28 -2.91 1.06 5.14; H29 -3.89 0.58 4.96; H30 -3.01 1.77 5.97; H31 -2.66 1.62 4.22; Cl(l) -1.97 -4.07 2.06; Cl(l) -5.28 -2.15 2.07; Cl(l) 4.60 -0.26 2.07"}, "notes": ["Each method takes the free molecule at its own lowest spin, with 1 unpaired electron in rev-vdW-DF2, but 3 in r²SCAN+rVV10. On the surface they all began from rev-vdW-DF2's spin, so one that favours another may bind it too weakly, by up to several tenths of an eV.", "Co(Me-amd)2* is bound differently on the clean face (Co to 2 Co and 4 Si; N to 1 Si (×2)), so the two faces' values are of unlike states."], "doubts": ["Some of these results are doubtful; see the notes after them."], "notes_on_the_results": {"doubts": ["Co(Me-amd)2*, with the layer, moves an atom of the slab by about 0.96 Å, so it doesn't simply lie on the face as that was cut.", "Co(Me-amd)2* has no bond to the surface, but a Bader charge of +0.66 e in rev-vdW-DF2. The energy of such a transfer of charge depends on the cell's area, and these functionals tend to overstate it."]}, "run_times": ["a search for a fragment's layers with the learned potential PET-MAD (168 atoms): 7,749 s on 16 vCPUs (AMD EPYC).", "anneals by molecular dynamics, and relaxations with a learned potential, and not DFT (156 atoms): 83 s on one shared H100.", "relaxations with a learned potential, and not DFT, 2 runs (156 to 187 atoms): 1 to 3 s each on one shared H100.", "rev-vdW-DF2 relaxation of a slab in our DFT code, 7 runs (156 to 187 atoms): 94 to 1,248 s each on 16 vCPUs (AMD EPYC, Intel Xeon).", "rev-vdW-DF2 single point on a slab in our DFT code, with a search for lower electronic states, 3 runs (156 atoms): 70 to 935 s each on 16 vCPUs (AMD EPYC, Intel Xeon).", "a search for a fragment's poses with the learned potential PET-MAD (175 atoms): 1,896 s on 16 vCPUs (AMD EPYC).", "a search for a fragment's poses among spectators with the learned potential PET-MAD (187 atoms): 2,661 s on 16 vCPUs (Intel Xeon).", "r²SCAN+rVV10 single point on a slab in our DFT code, with a search for lower electronic states (156 atoms): 263 s on 16 vCPUs (AMD EPYC).", "optB88-vdW single point on a slab in our DFT code, with a search for lower electronic states (156 atoms): 88 s on 16 vCPUs (AMD EPYC).", "RPBE single point on a slab in our DFT code, with a search for lower electronic states (156 atoms): 64 s on 16 vCPUs (AMD EPYC).", "rev-vdW-DF2 single point on a slab in our DFT code, with a search for lower electronic states (187 atoms): 442 s on 32 vCPUs (AMD EPYC).", "rev-vdW-DF2 force constants of an adsorbate by finite differences in our DFT code, 6 runs (187 atoms): 2,570 to 5,799 s each on 16 vCPUs (Intel Xeon).", "r²SCAN+rVV10 single point on a slab in our DFT code, with a search for lower electronic states (187 atoms): 1,186 s on 32 vCPUs (Intel Xeon).", "optB88-vdW single point on a slab in our DFT code, with a search for lower electronic states (187 atoms): 393 s on 32 vCPUs (AMD EPYC).", "RPBE single point on a slab in our DFT code, with a search for lower electronic states (187 atoms): 650 s on 32 vCPUs (Intel Xeon)."]}